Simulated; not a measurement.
{"formula": "Y3PtGa3Si2", "space_group": "P-62m", "property": "optical response and colour of a metal", "method": {"name": "r²SCAN", "program": "dft", "known_error": "In our tests on 21 metals, its reflectance near 633 nm missed the measured one by 4 percentage points in the median, but by 19 to 28 in copper, TiN and AuAl₂, and in an earlier test by 38 in VN."}, "notes": ["The spectrum is that of independent particles, without local fields or spin–orbit coupling. The free electrons' damping isn't calculated, but taken as 0.1 eV. The transitions between bands are smeared by 0.1 eV, and their lifetimes, which would smooth peaks and dips, are left out.", "A reflectance is a flat surface's at normal incidence, and the colour is that of its mirror reflection in daylight. They and ε are means over polarisations. The film is free-standing and has that mean ε, and the sunlight is AM1.5G. The sphere is far smaller than the wavelength, and a value for a range is a mean over photon energy.", "The lowest plasmon is taken as the first energy at which ε₁ rises through zero with an ε₂ under 2, or under 5 if that zero is sharp. The strongest peak of energy loss can lie far higher. Over 8 eV ε₁ often grazes zero, so the plasmon can be many eV wide, and another zero could have counted. Its energy hasn't been tested against measurement."], "values": {"unscreened_plasma_energy_of_free_electrons_eV": 3.47, "least_unscreened_plasma_energy_over_polarisations_eV": 3.16, "polarisation_of_plasmon_and_onset": "across c", "lowest_plasmon_eV": 14.98, "interband_onset_eV": null, "reflectance_percent": {"450 nm": 56, "550 nm": 51, "633 nm": 52, "650 nm": 52}, "permittivity_at_633_nm": {"ε1": 8.8, "ε2": 24}, "interband_ε2": {"0.5 eV": 29, "0.75 eV": 15, "1 eV": 12, "1.25 eV": 21, "1.5 eV": 20, "2 eV": 23, "3 eV": 20, "5 eV": 9.6}, "colour_CIELAB": {"L*": 77, "a*": 3, "b*": -4, "C*": 5}, "sunlight_absorbed_by_an_opaque_piece_percent": 48, "daylight_through_a_10_nm_film_percent": 20, "width_of_hyperbolic_range_eV": 0.0, "absorption_of_a_small_sphere_in_water_um2_per_um3": {"400 to 700 nm": 9.9, "700 to 1350 nm": 4.3}, "mean_interband_ε2_from_800_to_2500_nm": 18}, "structure": {"cell": {"a": 6.904, "c": 4.205}, "sites": [["Y", "3f", 0.4158, 0, 0], ["Pt", "1a", 0, 0, 0], ["Ga", "3g", 0.76, 0, 0.5], ["Si", "2d", "1/3", "2/3", 0.5]], "relaxed_in": "r²SCAN", "starting_structure": "a calculated one from the Alexandria database"}, "ground_state": {"method": "r²SCAN", "program": "dft", "energy_above_hull_meV_per_atom": 102, "magnetic_order": "none"}, "notes_on_the_results": {"notes": ["The free electrons' plasma energy is 3.47 eV (3.6 across c and 3.2 along c). The plasmon is given for light polarised across c, where the crystal conducts best. That polarisation's ε₁ first rises through zero at 0.92 eV, but with an ε₂ of 13 that is too damped to count as a plasmon. The lowest zero that is sharp, or has little loss, is the plasmon at 14.98 eV.", "Up to 8 eV, the mean ε₂ of the transitions between bands has a local peak of 27 at 2.7 eV. For light polarised across c, the ε₂ of the transitions between bands is already over 1 at 0.3 eV, the lowest energy that is looked at, so no onset is given. A clear window, in which it stays under 1 just above the plasmon, is looked for only where the plasmon lies under 5 eV.", "At 633 nm, depending on the polarisation, it reflects 51% across c and 54% along c, a contrast of 3 points.", "Between 0.5 and 5 eV, a small sphere of it in water absorbs with its most prominent peak at 0.92 eV, where its cross-section for each volume is 5.4 μm² per μm³ and ε is −0.16 + 13i for the polarisation that absorbs most. By 5 eV that cross-section has risen further, to 53. The sphere's plasmon needs ε₁ near −3.5 and a small ε₂.", "From 2.77 eV to 3.89 eV, ε₁ is negative for one polarisation and positive for another, and that is the widest of several such stretches. But to count as hyperbolic it has to be larger in size than ε₂ in both, and no such range is 0.05 eV wide. Within that stretch it comes nearest at 3.38 eV, where ε is −4.9 + 15i across c and 3.9 + 12i along c."]}, "run_times": {"this_property": ["r²SCAN single point with independent-particle optics (9 atoms, 490 k-points, 122 bands, k·p interpolation between the k-points): 73 s on 4 vCPUs (AMD EPYC)."]}}